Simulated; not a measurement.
{"formula": "PbTi2O6", "space_group": "C2/m", "property": "point defect", "of": {"defect": "O vacancy", "site": ["O", "4i", 0.3484, 0, 0.8946]}, "method": {"name": "DD-RSH-CAM supercell at one k-point, with the atoms held where r²SCAN left them after a search in PBEsol, and corrected for its size", "program": "VASP 6.6.1, with our DFT code for the band gap and the permittivities, and pydefect 0.10.1 for the correction", "known_error": "Seven anion vacancies' levels were 0.2 eV from measured ones on average."}, "notes": ["The remaining notes are on the crystal's structure and ground state.", "The gap in r²SCAN is typically 20 to 30% too narrow, by our tests."], "caution": "Some of these results are doubtful; see the notes after them.", "values": {"stable_charges": null, "transition_levels": null}, "structure": {"cell": {"a": 9.827, "b": 3.657, "c": 6.711, "beta": 115.84}, "sites": [["Pb", "2a", 0, 0, 0], ["Ti", "4i", 0.177, 0, 0.6155], ["O", "4i", 0.0156, 0, 0.6932], ["O", "4i", 0.2899, 0, 0.4145], ["O", "4i", 0.3484, 0, 0.8946]], "relaxed_in": "r²SCAN", "starting_structure": "a calculated one, made by putting other elements into a structure from the Materials Project or the Crystallography Open Database and relaxing it with the learned potential PET-OMat"}, "ground_state": {"method": "r²SCAN", "program": "our DFT code", "energy_above_hull_meV_per_atom": 17, "magnetic_order": "none"}, "notes_on_the_results": {"notes": ["Charges from +2 to 0 were calculated, in a supercell of 72 atoms whose images lie 9.8 Å apart. There, at one mean-value k-point, away from Γ, VASP relaxed eight defect structures with PBEsol, and then, with r²SCAN, the best at each charge that the defect held. A relaxation stops, often at its first step in the second functional, once it is predicted to gain under 4 meV more in the first or 8 meV in the second, and that gain is counted. One that runs out of steps may have up to 50 meV left. The size correction (after Kumagai and Oba) uses a static permittivity of 19 to 50 by axis. Of three sites it is on the one that is lowest at a charge of +2, by 0.81 and 1.15 eV in PBEsol. Its other charges were started only there, and on another site its levels may differ.", "VASP then ran DD-RSH-CAM on three of the defect's structures and on the perfect cell, with the atoms held. Those are the states that were stable in r²SCAN or might become so, and the hybrid hasn't tested any other charge. The valence-band top is the perfect cell's highest level, moved by r²SCAN's step from its k-point to the true top, and the gap of 2.8 eV is DD-RSH-CAM's by our DFT code. These values leave out spin–orbit coupling, which widens the ground state's gap by 0.02 eV. DD-RSH-CAM's share of exact exchange falls from 100% at short range to 15% at long range, which is the inverse of the crystal's electronic permittivity, and is half way between at 0.3 Å. Where a band edge is made of d levels whose shell isn't full, DD-RSH-CAM's gap can be far too wide: by 1 to 3 eV in the monoxides from MnO to NiO (Liu et al., 2020, J. Phys.: Condens. Matter 32, 015502). In our tests it is 0.7 eV too wide in TiO₂, whose shell is empty, and in LiCoO₂, whose cobalt has no moment, it is 6.5 eV where HSE06 gives 4.2.", "Its levels in DD-RSH-CAM aren't settled, since at a charge of 0 a carrier has a wide orbital, which in so small a cell gains up to 0.3 eV too much by exchange with itself.", "Counting from the valence-band top, the study from r²SCAN's energies, in HSE06's gap of 2.2 eV, has (+2/+1) shallow, about 0.038 eV from the conduction-band bottom by a hydrogen-like model; (+1/0) shallow, under 0.01 eV from the conduction-band bottom by a hydrogen-like model.", "These further numbers aren't settled. By DD-RSH-CAM's own states, at +2, +1 and 0, (+2/0) lies 0.29 eV below the conduction-band bottom. The energy of so spread an electron depends on the cell. At its one k-point, the perfect crystal's lowest empty level lies 0.25 eV above the conduction-band bottom, and the electron gains up to 0.29 eV by exchange with itself."]}, "run_times": {"this_property": ["Our DFT code, r²SCAN DFPT permittivity and Born charges with their ground state (9 atoms, 144 k-points, further k-points of its own for the field's response): 41 s on 4 vCPUs (Intel Xeon 6975P-C).", "Our DFT code, RPA@r²SCAN dielectric matrix at one q-point with its ground state (9 atoms, 9 k-points, 974 empty bands, 150 eV screening cutoff): 7 s on 16 vCPUs (AMD EPYC).", "Our DFT code, DD-RSH-CAM single point (9 atoms, 144 k-points): 35 s on 16 vCPUs (AMD EPYC).", "Our DFT code, DD-RSH-CAM's screened stand-in single point with band energies (9 atoms, 144 k-points, bands at 1 k-point): 44 s on 16 vCPUs (AMD EPYC).", "Our DFT code, r²SCAN single point (9 atoms, 100 k-points): 9 s on 4 vCPUs (Intel Xeon Platinum 8488C).", "Our DFT code, HSE06 single point with band energies (9 atoms, 144 k-points, bands at 1 k-point): 53 s on 16 vCPUs (AMD EPYC).", "Our DFT code, r²SCAN single point with band energies (9 atoms, 225 k-points, bands at 4 k-points): 12 s on 4 vCPUs (AMD EPYC).", "Our DFT code, r²SCAN DFPT Γ-point phonons, permittivity and Born charges with their ground state (9 atoms, 144 k-points, further k-points of its own for the field's response): 31 s on 16 vCPUs (AMD EPYC).", "pydefect, finite-size charge corrections, 8 runs: 2 to 4 s each on 4 vCPUs, summing to 21 s.", "Its runs, timed or not, include those on the perfect crystal, and the semilocal search for the defect's structures."]}}